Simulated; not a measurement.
{"property": "capture of carriers at a defect's level", "host": "wurtzite GaN", "formula": "GaN", "space_group": "P6_3mc", "defect": "an interstitial N", "symbol": "N_i", "level": "(+1/0)", "series": ["Capture at the levels of N_i in wurtzite GaN", "Capture at the (+1/0) level of N_i in wurtzite GaN, alone and with a neighbouring defect", "Capture at the (+1/0) level of interstitials in wurtzite GaN", "Capture at the (+1/0) level of interstitial N, in several hosts"], "method": "Every value is calculated by DFT, and not measured, in our plane-wave PAW DFT code. Each is under its method's name: the screened hybrid HSE06; DD-r²SCAN, which is r²SCAN with a share of 1/ε∞ = 0.184 of unscreened exact exchange; the middle-range hybrid HISS; or plain r²SCAN, whose gap is too narrow. The cell has 156 sites, on r²SCAN's lattice, with one mean-value k-point and smooth cutoffs centred on 480 eV (HSE06 and HISS) and 510 eV (DD-r²SCAN and r²SCAN). Each charge's start came from a search of many sites, shapes and spins in r²SCAN and HSE06, on an earlier build. HSE06 relaxed those starts. To find two states that a downhill path joins, one charge's structure is then given the other charge and relaxed. Each method relaxed both states at those spins, and followed each along the line through the minima, with closed shells kept unpolarised. Lower electronic states were searched for at both minima's structures, and not at the other points. The points take a looser SCF tolerance than the default, which moved a test's energy by under 0.2 meV. Where the carrier leaves its orbital on the defect, the difference of the two curves is extended as a straight line. Levels have Kumagai and Oba's correction (Phys. Rev. B 89, 195205), and count from that method's own band edges. The ions beyond the cell are added, as a second vibration that a point charge displaces, to the relaxation energies, Huang–Rhys factors, light, barriers and cross-sections. Cross-sections follow Alkauskas, Yan and Van de Walle (Phys. Rev. B 90, 075202), on each method's anharmonic curves. All take HSE06's electron–phonon coupling with the bands within 26 meV of the edge, uncorrected for the cell's charge, and a point charge's Sommerfeld factor at HSE06's harmonic mean mass. That analysis is by our own code. There is no spin–orbit coupling, dispersion term, vibrational entropy or narrowing of the gap by vibrations.", "lab_check": {"result": "This kind missed most of the marks that were set before it was compared with measurements. Only its levels passed. The figures are HSE06's, mostly for Si, Ge and GaN, and no gate oxide or silicon nitride was checked.", "levels": "Passed in HSE06 and DD-r²SCAN, and missed in the other two. 55 of 57 were found, and missed by 0.13 eV on average (10% of the gap), and by up to 0.67. DD-r²SCAN's missed by 0.13, HISS's by 0.18 and r²SCAN's by 0.28. Differences within a host missed by 0.14 eV, which is 90% of their mean size, though those over 0.2 eV had the right sign in 93% of pairs. The only three in oxides (Ga₂O₃ and ZnO) were all about 0.4 eV too shallow (34 to 71% of their depth). HSE06's gaps of GaN and AlN are 8% too narrow, and the other hybrids' 5 to 16% too wide. Oxides' gaps may be further off.", "relaxation_energies": "Missed. 20 were too large by 0.17 eV on average (53% of the measured mean), as an offset and not a factor, and the other hybrids' were larger still. In GaN about 0.07 eV of that comes from how the measured ones are defined. Changes within a host were good to 28%, and those over 0.1 eV had the right sign in 96% of pairs. Ten phonon energies were 37% too low, largely as they leave out the ions beyond the cell.", "light": "Missed. All 16 energies were too low, by 0.45 eV on average (17%; DD-r²SCAN's missed by 12% and HISS's by 11%) and by up to 1.3 in ZnO, though changes over 0.2 eV within a host all had the right sign. Ten widths in GaN were within 11% on average, but their order was unreliable.", "cross_sections": "Missed badly. 30 of 44 got a value. The 16 that release under three times their relaxation energy were off by a median factor of 10, and by up to 10⁵. The other 14 were off by a median factor of about 6,000, and by up to 10¹⁰ or more, nearly all too low, as were all 7 at attractive centres.", "barriers": "Missed. The cross-sections' own had a value for only 11, which missed by 0.02 eV on average, or as much as their size. Of the 16 classical barriers on the curves, 8 were under 0.1 eV, and the rest were 0.12 to 2.3 eV. So a high barrier or a small cross-section here doesn't show that the real capture is slow."}, "known_error": "A random sample, of 69 levels of 25 defects, was repeated in HSE06 in a cell about twice as large, at one k-point. In gaps over 2 eV the levels moved by 0.3% of the gap on average, the relaxation energies by 1.5% of their mean and the barriers by 5% of theirs. In narrower gaps those were 1.3%, 7% and 27%, the last mostly in a few cases. Cross-sections typically moved under twofold, but at worst by over 10⁵ (in Ge). By the later, fuller set of those repeats, about one in nine distances between the minima, and one in seven Huang–Rhys factors, moved by 10% or more. Searching 26 crossings in all coordinates changed their barriers by about 20% of their mean, and lowered 5 by over 0.1 eV. In a small cell, VASP's HSE06 repeated 172 sums of the two relaxation energies to 0.3% of their mean in the wider gaps, and to 0.5% in the narrower. In one more it ended in another electronic state, and was 55% higher. A barrier that rests on an extended curve is rough. Searching 61 defects again, with three times the random moves, found a lower state at 7 of their 183 stable charges (4%).", "definitions": "Q is the mass-weighted distance along the straight line from the higher charge's minimum (x = 0) to the lower's (x = 1). A charge's relaxation energy is its energy at the other's structure above its own minimum. Its phonon energy is from the cell's curvature along Q about that minimum, and its Huang–Rhys factor counts the phonons in its relaxation. A barrier on the curves is the least classical energy at which the two states meet, with the carrier at its band's edge. Tunnelling or a crossing off the line can make a real activation energy far lower, and a repulsive centre's field adds to it. Marcus's is (released − λ)²/4λ, for the mean relaxation energy λ, where the two are within twofold. A capture is inverted if it releases more than the final charge's relaxation energy. Light's energies are vertical ones, between the level and that band's edge. They're given where they lie in the gap and both charges keep the carrier on the defect, and don't show that it glows. A width is at half height, for a Gaussian. It takes one vibration along the line for all those in the cell, and so is narrower than they would give wherever soft and stiff ones both take part. A cross-section is for direct capture by many phonons alone, into one final structure, and is the coefficient over √(3kT/m), with the density-of-states mass. It leaves out capture through excited or hydrogen-like states, other vibrations, Auger capture and light, so a real one can be far larger. The carrier is taken to be in its band, though many oxides trap holes by themselves. A host's atom between the sites, with an empty site beside it, has sometimes just swung aside by about 1 Å, with its bonds whole. A small v is a vacancy.", "band_gap_eV": {"HSE06": 3.21, "DD-r²SCAN": 3.69, "HISS": 4.06, "r²SCAN": 2.36}, "level_above_valence_band_eV": {"HSE06": 2.0, "DD-r²SCAN": 2.28, "HISS": 2.39, "r²SCAN": 1.49}, "distance_between_the_minima_u½Å": {"HSE06": 2.53, "DD-r²SCAN": 2.47, "HISS": 2.29, "r²SCAN": 2.57}, "longest_move_of_an_atom_Å": {"HSE06": 0.32, "DD-r²SCAN": 0.32, "HISS": 0.28, "r²SCAN": 0.34}, "part_of_each_relaxation_energy_from_ions_beyond_the_cell_eV": 0.14, "states": [{"charge": 1, "net_spin_μB": 2, "structure_in_HSE06": "One N lies 0.63 Å from a 4-fold site of N, with 1 N at 1.25 Å and 2 Ga at 1.96 Å. Of the host's other atoms, these have drawn apart: Ga–N from 1.95 to 2.69 Å and Ga–N from 1.95 to 2.69 Å.", "relaxation_energy_eV": {"HSE06": 1.03, "DD-r²SCAN": 1.05, "HISS": 1.06, "r²SCAN": 0.95}, "phonon_energy_meV": {"HSE06": 33, "DD-r²SCAN": 34, "HISS": 37, "r²SCAN": 31}, "Huang_Rhys_factor": {"HSE06": 28.0, "DD-r²SCAN": 28.0, "HISS": 26.0, "r²SCAN": 27.0}}, {"charge": 0, "net_spin_μB": 1, "structure_in_HSE06": "One N lies 0.75 Å from a 4-fold site of N, with 1 N at 1.34 Å and 2 Ga at 1.89 Å. Of the host's other atoms, these have drawn apart: Ga–N from 1.95 to 2.63 Å and Ga–N from 1.95 to 2.64 Å.", "relaxation_energy_eV": {"HSE06": 0.88, "DD-r²SCAN": 0.89, "HISS": 0.93, "r²SCAN": 0.81}, "phonon_energy_meV": {"HSE06": 35, "DD-r²SCAN": 35, "HISS": 38, "r²SCAN": 33}, "Huang_Rhys_factor": {"HSE06": 23.0, "DD-r²SCAN": 23.0, "HISS": 22.0, "r²SCAN": 22.0}}], "electron_capture": {"reaction": "N_i(+1) + e⁻ → N_i(0)", "centre": "attractive", "energy_released_eV": {"HSE06": 1.21, "DD-r²SCAN": 1.41, "HISS": 1.67, "r²SCAN": 0.88}, "barrier_rests_on_an_extended_curve_in": "HSE06 and r²SCAN", "barrier_on_the_curves_eV": {"HSE06": 0.04, "r²SCAN": 0.0}, "Marcus's_barrier_eV": {"HSE06": 0.02, "DD-r²SCAN": 0.05, "HISS": 0.12, "r²SCAN": 0.0}, "emitted_light_eV": {"HSE06": 0.34, "DD-r²SCAN": 0.53, "HISS": 0.75, "r²SCAN": 0.07}, "its_width_at_0_K_eV": {"DD-r²SCAN": 0.41, "HISS": 0.44}, "absorbed_light_that_frees_the_carrier_eV": {"HSE06": 2.24, "DD-r²SCAN": 2.46, "HISS": 2.73, "r²SCAN": 1.83}, "doubts_on_the_cross_section": "An attractive centre often captures much faster through its hydrogen-like states.", "direct_multiphonon_cross_section_at_300_K_cm²": {"HSE06": 8.2e-16, "DD-r²SCAN": 1.5e-16, "HISS": 1.7e-17, "r²SCAN": 2.3e-15}, "its_range_among_the_hybrids_in_decades": 1.7, "in_HSE06": {"coupling_eV_per_u½Å": 0.0061, "coupling_taken_at": "N_i(0)", "Sommerfeld_factor_at_300_K": 7.4, "coefficient_at_300_K_cm³_per_s": 2.1e-08, "cross_section_cm²": {"150 K": 1.2e-15, "450 K": 6.7e-16}, "its_activation_energy_near_300_K_eV": -0.01}}, "hole_capture": {"reaction": "N_i(0) + h⁺ → N_i(+1)", "centre": "neutral", "energy_released_eV": {"HSE06": 2.0, "DD-r²SCAN": 2.28, "HISS": 2.39, "r²SCAN": 1.49}, "barrier_rests_on_an_extended_curve_in": "HSE06, DD-r²SCAN and r²SCAN", "barrier_on_the_curves_eV": {"r²SCAN": 0.08}, "Marcus's_barrier_eV": {"HSE06": 0.29, "DD-r²SCAN": 0.44, "HISS": 0.49, "r²SCAN": 0.1}, "emitted_light_eV": {"HSE06": 0.97, "DD-r²SCAN": 1.23, "HISS": 1.33, "r²SCAN": 0.53}, "its_width_at_0_K_eV": {"HSE06": 0.49, "DD-r²SCAN": 0.5, "HISS": 0.53}, "absorbed_light_that_frees_the_carrier_eV": {"HSE06": 2.88, "DD-r²SCAN": 3.16, "HISS": 3.31, "r²SCAN": 2.3}, "doubts_on_the_cross_section": "With the coupling at N_i(0) instead, HSE06 gives 4.4e-20 cm².", "direct_multiphonon_cross_section_at_300_K_cm²": {"HSE06": 2.3e-18, "DD-r²SCAN": 1e-19, "HISS": 5.1e-20, "r²SCAN": 1.4e-16}, "its_range_among_the_hybrids_in_decades": 1.7, "in_HSE06": {"coupling_eV_per_u½Å": 0.0076, "coupling_taken_at": "N_i(+1)", "Sommerfeld_factor_at_300_K": 1.0, "coefficient_at_300_K_cm³_per_s": 2.3e-11, "cross_section_cm²": {"150 K": 8.2e-19, "450 K": 6.2e-18}, "its_activation_energy_near_300_K_eV": 0.06}}, "agreement_between_methods": {"the_level_lies": {"in the gap's upper half": "HSE06, DD-r²SCAN, HISS and r²SCAN"}, "the_lower_barrier_on_the_curves_is": {"the electron's": "HSE06, DD-r²SCAN, HISS and r²SCAN"}, "the_electron's_capture_is": {"inverted": "HSE06, DD-r²SCAN, HISS and r²SCAN"}, "the_hole's_capture_is": {"inverted": "HSE06, DD-r²SCAN, HISS and r²SCAN"}, "range_of_λ_among_the_hybrids_as_percent_of_its_mean": 4}, "atoms_in_HSE06": {"orbital_that_takes_the_carrier": "By Löwdin's projections at x = 0.5 and one k-point, which can make like atoms differ, it has 52% on N1 (mostly p) and 18% on N2 (mostly p), and 2% on the half of the atoms that is furthest from the defect.", "bonds_and_near_distances_that_change_most_Å_from_+1_to_0": ["Ga5–N3 1.958 → 2.066", "N1–N2 1.255 → 1.340", "Ga3–N2 1.958 → 1.884", "Ga4–N2 1.968 → 1.897", "Ga1–N1 1.957 → 1.891", "Ga2–N1 1.958 → 1.893"], "columns": "atom | place at x = 0, in Å from the defect's middle | move to x = 1, in Å | moments at x = 0 and 1, in μB | Bader charges likewise", "nearest_atoms": ["N1 | 0.00 0.00 0.00 | 0.11 -0.07 0.29 | 0.72 0.20 | -0.69 -1.03", "N2 | 0.89 -0.52 -0.71 | 0.03 -0.01 0.05 | 0.73 0.53 | -0.67 -0.82", "Ga1 | -1.42 -1.28 0.43 | 0.04 0.05 -0.01 | 0.06 0.04 | 1.70 1.70", "Ga2 | 0.40 1.87 0.43 | -0.02 -0.06 -0.01 | 0.06 0.04 | 1.70 1.70", "Ga3 | 2.33 -1.34 0.33 | -0.01 0.00 -0.03 | 0.07 0.02 | 1.69 1.70", "Ga4 | 0.53 -0.30 -2.64 | -0.01 0.00 0.13 | 0.07 0.03 | 1.71 1.69", "Ga5 | 0.44 -0.26 2.86 | 0.00 0.00 -0.17 | 0.01 0.00 | 1.71 1.72", "N3 | 0.46 -0.27 4.82 | 0.00 0.00 -0.06 | 0.00 0.00 | -1.68 -1.68"]}, "curves_in_HSE06": {"columns": "x | Q in u½Å | the cell's energy in eV above its own minimum, of N_i(+1) | of N_i(0). Brackets mark a point that the curve leaves out, as one charge's electrons are changing their state there or before it, and a dash one that wasn't obtained.", "points": ["-1.89 | -4.77 | 2.608 | –", "-1.37 | -3.47 | 1.395 | –", "-0.88 | -2.22 | 0.586 | –", "-0.41 | -1.03 | 0.131 | (1.277)", "0.00 | 0.00 | 0.000 | 0.735", "0.25 | 0.63 | 0.052 | 0.437", "0.50 | 1.26 | 0.214 | 0.205", "0.75 | 1.90 | 0.490 | 0.054", "1.00 | 2.53 | 0.882 | 0.000", "1.41 | 3.56 | 1.764 | 0.165", "1.76 | 4.46 | (2.748) | 0.635", "2.10 | 5.30 | – | 1.453", "2.40 | 6.07 | – | 2.683"]}, "host_crystal": {"primitive_cell_Å": ["3.1839 0.0000 0.0000", "-1.5920 2.7574 0.0000", "0.0000 0.0000 5.1846"], "supercell_matrix": [[3, -1, 1], [-2, -3, 2], [1, -2, -2]], "nearest_image_Å": 12.6, "means_over_directions_in_r²SCAN": {"optical_permittivity": 5.43, "static_permittivity": 9.95, "mean_longitudinal_optical_phonon_meV": 91}, "masses_of_one_band_and_valley_in_HSE06": {"electron": {"density_of_states": 0.2, "harmonic_mean": 0.2}, "hole": {"density_of_states": 1.4, "harmonic_mean": 0.51}}}, "run_times": ["HSE06 relaxation and search for lower electronic states in our DFT code, 3 runs (157 atoms): 20 to 22 s each on one H200.", "HSE06 in our DFT code: both charges' relaxations, the points of both curves, and the searches for lower electronic states (157 atoms): 215 s on one H200.", "HSE06 relaxation of the perfect supercell, and band edges in the primitive cell, in our DFT code (156 atoms): 19 s on one H200.", "HSE06 electron–phonon couplings with the band edges in our DFT code (157 atoms): 131 s on one H200.", "DD-r²SCAN in our DFT code: both charges' relaxations, the points of both curves, and the searches for lower electronic states (157 atoms): 285 s on one H200.", "DD-r²SCAN relaxation of the perfect supercell, and band edges in the primitive cell, in our DFT code (156 atoms): 17 s on one H200.", "HISS in our DFT code: both charges' relaxations, the points of both curves, and the searches for lower electronic states (157 atoms): 248 s on one H200.", "HISS relaxation of the perfect supercell, and band edges in the primitive cell, in our DFT code (156 atoms): 28 s on one H200.", "r²SCAN in our DFT code: both charges' relaxations, the points of both curves, and the searches for lower electronic states (157 atoms): 1,442 s on 32 vCPUs (Intel Xeon).", "r²SCAN relaxation of the perfect supercell, and band edges in the primitive cell, in our DFT code (156 atoms): 12 s on one H200."]}